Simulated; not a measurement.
{"formula": "K3Sr2MoO6", "space_group": "C2/m", "property": "orbital make-up of the electronic states", "method": {"name": "r²SCAN+U (U = 2.7 eV on Mo), with Löwdin's projections of the states", "program": "our DFT code", "known_error": "In our tests on eleven compounds of Cr to Ni, VASP's U, which acts on other orbitals than our DFT code's, gave the d states 1 to 9 points more of the valence edge, in one made the lowest empty state another band's, and moved the d states' centre up by up to 0.4 eV and the anion's p down by up to 0.6 in the five where those were compared, while another choice of orbitals often changes a share by 10 to 60% of itself."}, "notes": ["Our DFT code projects the states on free atoms' orbitals, made orthogonal by Löwdin's method, and our own script averages over energy, so counts and shares are approximate.", "A shell's centre is the mean energy of the middle 80% of its filled states, over all its element's atoms, and its marks are the means around their 10% and 90% points. Its count includes its share of the bonds, so a formally empty shell has one too.", "What a shell has below the lowest energy that is counted, as in the 2s bands of N, O and F, is left out, so its count can be short.", "Energies are from the valence-band top, and states are counted down to −12 eV, or −17 for K 3p. A shell may have gaps between its marks, so its centre is a mean and needn't be a level. Weight in a distant band can pull a mark far out, and the centre too.", "The U lowers the filled states of the shell that it acts on and raises the empty ones, so these figures depend on its size.", "The shares of the highest filled and the lowest empty state are means over any states that are degenerate with them. Those within 0.3 eV can differ, since a flatter band nearby can outweigh that state.", "The rest of the states lies in shells that aren't named, such as most elements' outer s, or in no orbital, as between the atoms. Most metals' empty p shells aren't projected on, so their neighbours' counts and shares take in part of that weight.", "The empty d shell of Sr is projected on for the shares, and not for the counts.", "The d shell of Sr is wide enough to take in part of the neighbours' states, so its weight in the filled states can be too high.", "The remaining notes are on the crystal's structure and ground state.", "The gap in r²SCAN+U may be too narrow, but a U on Mo or W can also open a gap in a crystal that is really a metal.", "r²SCAN+U can choose the wrong magnetic order, or give one to a crystal that really has none.", "A U can give moments to a compound with one d electron that really has none, as it does the metal SrVO₃, and VO₂, whose ions really pair."], "caution": "The crystal's structure or ground state is in some doubt; see the notes after the results.", "values": {"filled_shells": {"K 3p": {"electrons_per_atom": 5.9, "centre_eV": -14.13, "lower_mark_eV": -14.5, "upper_mark_eV": -13.8}, "Mo 4d": {"electrons_per_atom": 3.5, "centre_eV": -4.44, "lower_mark_eV": -5.3, "upper_mark_eV": -1.1}, "O 2p": {"electrons_per_atom": 5.2, "centre_eV": -2.95, "lower_mark_eV": -4.7, "upper_mark_eV": -1.8}}, "shares_within_0.3_eV_of_the_valence_band_top_percent": {"O 2p": 48, "Mo 4d": 43, "Sr 4d": 3, "the rest": 6}, "shares_within_0.3_eV_of_the_conduction_band_bottom_percent": {"Mo 4d": 63, "O 2p": 27, "Sr 4d": 3, "the rest": 7}, "shares_of_the_highest_filled_state_percent": {"O 2p": 49, "Mo 4d": 43, "Sr 4d": 2, "the rest": 6}, "shares_of_the_lowest_empty_state_percent": {"Mo 4d": 60, "O 2p": 23, "Sr 4d": 6, "the rest": 11}}, "structure": {"cell": {"a": 6.065, "b": 10.539, "c": 6.411, "beta": 108.44}, "sites": [["K", "2a", 0, 0, 0], ["K", "4g", 0, 0.3347, 0], ["Sr", "4h", 0, 0.1693, 0.5], ["Mo", "2d", 0, 0.5, 0.5], ["O", "4i", 0.2966, 0, 0.6804], ["O", "8j", 0.2054, 0.3594, 0.692]], "relaxed_in": "r²SCAN+U (U = 2.7 eV on Mo)", "starting_structure": "a calculated one from the Alexandria database"}, "ground_state": {"method": "r²SCAN+U", "program": "our DFT code", "energy_above_hull_meV_per_atom": 37, "magnetic_order": "antiferromagnetic"}, "notes_on_the_results": {"notes": ["The highest energy at which K 3p holds most of the states is −13.76 eV, and the next band begins 8.15 eV above that.", "The remaining notes are on the crystal's structure and ground state.", "The lowest calculated mixture of competing phases rests on the fitted energy of Mo, with which that metal's compounds are usually off by 0.1 eV for each of its atoms, and seldom by over 0.3. Alloys and other metal-rich compounds of Mo are left out in r²SCAN+U, and one of them might lower the mixture.", "The electrons with a U may settle in several states, and this is the lowest that a search found in this cell."]}, "run_times": {"this_property": ["Our DFT code, r²SCAN+U single point with density of states, 2 runs (24 atoms, 75 k-points, 605-point k-mesh for the density of states, spin-polarised): 5.4 to 5.9 min each on 16 vCPUs (Intel Xeon).", "Of these, the runs added for the analysis of the shells (methods run: r²SCAN+U) used 86 vCPU-minutes.", "Of these, the runs added for the analysis of the band edges (methods run: r²SCAN+U) used 95 vCPU-minutes.", "A calculation may also rest on runs that weren't added for it."]}}